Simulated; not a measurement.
{"formula": "C6H18Cl2MnN18O4", "space_group": "P3", "property": "magnetocrystalline anisotropy and orbital moments", "method": {"name": "r²SCAN with spin–orbit coupling, in the projected form, by second variation", "program": "dft", "known_error": "On insulators with first-row d³ or high-spin d⁵ ions in our tests, it missed the measured anisotropy by up to 0.35 meV per magnetic atom. On eight of those in the DFT code, second variation missed by up to 0.13 meV, which was half of that crystal's measured value, and gave the wrong sign for one with a tiny anisotropy. r²SCAN has no unique form for spins that can tilt. On 60 random magnets with small cells, in the DFT code but with older PAW data and coarser k-meshes, the spin–orbit part in its multicollinear form, which we trust less, differed from the projected form's by a median of 21%, and had the other sign for 6. In the projected form, second variation came within 10% of self-consistent runs for 56 of the 58 of those that had both."}, "notes": ["These values belong to the calculated collinear order, which may well not be the real one, and another order would have others.", "The anisotropy is for 0 K, and includes the dipolar energy.", "The remaining notes are on the crystal's structure and ground state.", "Without a U, the gap in r²SCAN+rVV10 of a compound with moments on an open d shell can be several times too narrow.", "r²SCAN+rVV10 can choose the wrong magnetic order, or give one to a crystal that really has none."], "caution": "Some of these results are doubtful; see the notes after them.", "structure": {"cell": {"a": 9.263, "c": 6.138}, "sites": [["Mn", "1a", 0, 0, -0.0084], ["C", "3d", 0.0637, 0.4103, 0.5997], ["C", "3d", 0.3277, 0.025, 0.9205], ["O", "1b", "1/3", "2/3", 0.8813], ["O", "3d", 0.1914, 0.6776, 0.1961], ["N", "3d", 0.0372, 0.2184, 0.8233], ["N", "3d", 0.0935, 0.2876, 0.6174], ["N", "3d", 0.2415, 0.1246, 0.2098], ["N", "3d", 0.3602, 0.0851, 0.1253], ["N", "3d", 0.4359, 0.0124, 0.7841], ["N", "3d", 0.4671, 0.3963, 0.8287], ["H", "3d", 0.0289, 0.6509, 0.8254], ["H", "3d", 0.0928, 0.4927, 0.4617], ["H", "3d", 0.2163, 0.0815, 0.3662], ["H", "3d", 0.2916, 0.251, 0.2118], ["H", "3d", 0.4811, 0.1616, 0.1714], ["H", "3d", 0.4806, 0.3314, 0.7032], ["Cl", "1b", "1/3", "2/3", 0.1171], ["Cl", "1c", "2/3", "1/3", 0.4234]], "relaxed_in": "r²SCAN+rVV10", "starting_structure": "a measured one from the Crystallography Open Database"}, "values": {"anisotropy_constant_MJ_per_m3": 0.0061, "anisotropy_energy_meV_per_magnetic_atom": 0.017, "easy_axis": "c", "direction_is_clear_of_the_known_error": false, "spin_magnetisation_T": 0.13}, "ground_state": {"method": "r²SCAN+rVV10", "program": "dft", "energy_above_hull_meV_per_atom": 440, "magnetic_order": "ferromagnetic", "kind_of_order_is_decided_in_this_method": false}, "notes_on_the_results": {"notes": ["Spin–orbit coupling is added to the collinear state by second variation. In r²SCAN the spin moments within atomic spheres are Mn 4.15 μB. Without spin–orbit coupling, and on a rough k-mesh, the gap is about 3.1 eV.", "The easy axis comes out as c. Spins at right angles to it, along a, cost 0.0174 meV per magnetic atom more, so K = 0.0061 MJ/m³. K is less than semilocal functionals usually miss by in an insulator, so which direction is easier isn't settled.", "In meV per magnetic atom, the energy along a less that along c is made of +0.0093 from spin–orbit coupling in second variation and +0.0081 from the dipolar fields between the atoms (without a sample's shape). Half the change in each element's spin–orbit energy is Mn +0.0098, C −0.0014, O +0.0000, N +0.0006, H +0.0000, Cl +0.0000. That splits what two elements cause together equally between them, and would add up to the first part if second order were exact.", "Orbital moments projected on orthogonalised (Löwdin) atomic orbitals are all under 0.002 μB.", "The anisotropy field 2|K|/M would be 0.120 T and the hardness 0.69, but no field, magnetic hardness or energy product is given as a value, since K's sign isn't settled.", "The dipolar part is summed over the spin density of the run without spin–orbit coupling. It leaves out each atom's field on itself, taking an atom to be all the points that lie nearest to it. With touching spheres as the atoms, it would be +0.0140 meV per magnetic atom, in place of +0.0081.", "In its projected form, r²SCAN sees the spin density only along the direction that is being tested, so a tilt of the spins away from that direction has no exchange field.", "The finest k-mesh has 192 points, with a smearing of 0.05 eV. The directions are compared by their free energies at that smearing. The PAW data and the cutoff, of 594 eV, are the defaults of the DFT code.", "The remaining notes are on the crystal's structure and ground state.", "Its volume ends 6% smaller than in the measured structure from which it began. The calculation leaves out thermal and zero-point expansion.", "The magnetic order is undecided, since the lowest states are too close to rank with confidence."]}, "run_times": {"this_property": ["r²SCAN single point (49 atoms, 24 k-points, spin-polarised): 32 s on 4 vCPUs (Intel Xeon).", "NumPy and SciPy, dipolar sum over the spin density: 75 s on 4 vCPUs (Intel Xeon).", "r²SCAN single point with force-theorem magnetic anisotropy, continued from the converged state, 2 runs (49 atoms, 24 k-points, spin-polarised): 1.8 min and 4.4 min (192-point k-mesh for the non-self-consistent bands) on 4 vCPUs (Intel Xeon).", "Together these used 32 vCPU-minutes."]}}